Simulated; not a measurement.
{"formula": "BaSrAg", "space_group": "Pbca", "property": "electric field gradients and quadrupole couplings", "method": {"name": "r²SCAN", "program": "dft", "known_error": "In our tests on 74 crystals, 83 quadrupole couplings of various elements lay typically 10% from the measured ones, and within 25% four times in five, though small ones can be far off."}, "notes": ["The gradients are for atoms at rest. Vzz is the tensor's principal value of largest size. A coupling is the size of eQVzz/h, for the isotope's tabulated quadrupole moment Q (Stone, IAEA, INDC(NDS)-0833, 2021)."], "caution": "Some of these results are doubtful; see the notes after them.", "values": {"sites": {"Ba": {"Vzz_1e21_V_per_m2": 4.11, "asymmetry": 0.86, "Vzz_axis": "at 72° to its shortest bond (to Ag)", "isotope": "137Ba", "quadrupole_coupling_size_MHz": 23.5, "highest_NQR_line_MHz": 13.1}, "Sr": {"Vzz_1e21_V_per_m2": 2.23, "asymmetry": 0.51, "isotope": "87Sr", "quadrupole_coupling_size_MHz": 16.4, "highest_NQR_line_MHz": 2.68}, "Ag": {"Vzz_1e21_V_per_m2": -2.05, "asymmetry": 0.94}}}, "structure": {"cell": {"a": 7.943, "b": 15.347, "c": 8.429}, "sites": [["Ba", "8c", 0.1758, 0.2004, 0.1051], ["Sr", "8c", 0.0039, 0.5355, 0.7671], ["Ag", "8c", 0.2271, 0.5952, 0.4573]], "relaxed_in": "r²SCAN", "starting_structure": "a calculated one from the Alexandria database"}, "ground_state": {"method": "r²SCAN", "program": "dft", "energy_above_hull_meV_per_atom": 30, "magnetic_order": "none"}, "notes_on_the_results": {"notes": ["At Sr and Ag, a coarser mesh of k-points may change the gradient by up to a quarter, or by 0.04 × 10²¹ V/m² where it is small.", "Where the asymmetry is near 1, Vzz's sign and axis say little."]}, "run_times": {"this_property": ["r²SCAN single point with electric field gradients, 2 runs (24 atoms): 56 s (180 k-points) and 57 s (100 k-points) on 16 vCPUs (Intel Xeon)."]}}